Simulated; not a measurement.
{"formula": "MnAu2Cl8", "space_group": "C2/c", "property": "Mössbauer parameters", "of": {"nucleus": "197Au"}, "method": {"name": "r²SCAN+rVV10", "program": "dft", "known_error": "Those of linear gold(I) were 11 to 38% too small, and those of square-planar gold(III) up to 1.9 mm/s off, most of all where the measured one is near zero. These runs use the DFT code's usual PAW data, as the ground state did."}, "notes": ["The hyperfine field rests on the calculated magnetic order, leaves out its orbital and dipolar parts, which can be as large, and isn't given as a value. It has hardly been tested at this nucleus, and may be several times off.", "Spin–orbit coupling is left out, which can move the gradients at and beside Au. In our tests it moved some heavy elements' by next to nothing, and Bi's in Bi₂Se₃ by over half.", "The gradients are those of the magnetic state, whose order, uneven filling of the orbitals or slight distortion can give a site a gradient or an asymmetry that the structure's symmetry forbids.", "Where the asymmetry is near 1, the signs and Vzz's axis say little.", "The remaining notes are on the crystal's structure and ground state.", "In our tests on five chlorides and bromides, the gap in r²SCAN with a U was up to 1.5 eV too narrow.", "r²SCAN+U+rVV10 can choose the wrong magnetic order, or give one to a crystal that really has none."], "caution": "The crystal's structure or ground state is in some doubt; see the notes after the results.", "structure": {"cell": {"a": 16.718, "b": 7.289, "c": 12.668, "beta": 133.81}, "sites": [["Mn", "4e", 0, 0.0104, 0.25], ["Au", "8f", 0.1324, 0.1535, 0.1403], ["Cl", "8f", 0.0308, 0.2421, 0.4243], ["Cl", "8f", 0.0637, 0.2596, 0.9188], ["Cl", "8f", 0.1965, 0.0476, 0.359], ["Cl", "8f", 0.2101, 0.4438, 0.7977]], "relaxed_in": "r²SCAN+U+rVV10 (U = 1.7 eV on Mn)", "starting_structure": "a guess, made by putting other elements into another crystal's structure, and relaxing or resizing it with learned potentials"}, "values": {"sites": {"Au": {"isomer_shift_mm_per_s": null, "quadrupole_splitting_mm_per_s": -0.42, "Vzz_1e21_V_per_m2": -3.48, "asymmetry": 0.95, "Vzz_axis": "at 77° to its shortest bond (to Cl)", "contact_hyperfine_field_T": null}}}, "ground_state": {"method": "r²SCAN+U+rVV10", "program": "dft", "energy_above_hull_meV_per_atom": 0, "magnetic_order": "antiferromagnetic", "kind_of_order_is_decided_in_this_method": false}, "notes_on_the_results": {"notes": ["The parameters are for atoms at rest. Velocities are for the γ ray of 77.3 keV. They are calculated without the U, on the structure and in the magnetic order that r²SCAN+U+rVV10 gave. The splitting has the sign of eQVzz, for the ground level's tabulated quadrupole moment Q of +547 mb (Stone, IAEA, INDC(NDS)-0833, 2021).", "At Au the isomer shift comes out as +0.34 mm/s.", "At Au the calculation gives a contact hyperfine field of size 3.1 T.", "By Löwdin's projections in the DFT code, Au's d orbitals hold 9.24 electrons, and dxy + dx²−y² − (dxz + dyz)/2 − dz² is −0.56, with z along the axis of Vzz. These counts move charge from anions to cations, so they compare only between sites with like neighbours, and to about 0.03 electron. A positive imbalance makes Vzz more positive, but uneven p orbitals, which aren't counted, often outweigh it.", "The isomer shift is against a source in Pt, from the density at the nucleus by a straight line that is fitted to the measured shifts of 12 sites. It misses those by nearly a fifth of their range, so the shift isn't given as a value.", "The remaining notes are on the crystal's structure and ground state.", "The magnetic order is undecided, since the lowest states are too close to rank with confidence."]}, "run_times": {"this_property": ["r²SCAN+rVV10 single point with electric field gradients (22 atoms, 72 k-points, spin-polarised): 55 s on 16 vCPUs (Intel Xeon).", "r²SCAN+rVV10 single point, 2 runs (22 atoms, spin-polarised): 21 s (24 k-points) and 49 s (72 k-points) on 16 vCPUs (Intel Xeon).", "r²SCAN+rVV10 single point (22 atoms, 72 k-points, spin-polarised): 2.6 min on 16 vCPUs (Intel Xeon).", "Together these used 75 vCPU-minutes."]}}